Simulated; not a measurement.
{"material": "amorphous SiO₂/largely crystalline HfO₂ with an oxide layer of 75% Rb and 25% Mg", "family": "dipole layers between amorphous silica and largely crystalline hafnia", "design": {"dopant": "Rb", "codopant": "Mg", "share": 25}, "added_cations_1e14_per_cm2": {"Mg": 1.81, "Rb": 5.44}, "method": "Learned potentials made this structure. NEP89 quenched the two films, and PET-MAD relaxed them, and then, with every mass set to 25 u, melted the middle of the stack at 5000 K, held it at 3200 K for 4.5 ps, cooled it to 1400 K in 9 ps and then to 100 K, and relaxed it. r²SCAN at 500 eV (PAW, Γ point, dipole correction) then relaxed it for up to 12 steps, towards 0.12 eV/Å. Atoms tagged 0 stayed where the potentials put them, and those tagged 2 moved as one body. The undoped stacks' and crystalline oxides' values were calculated beforehand in the DFT code, with the same PAW files. A threshold shift is the vacuum step of a blank, which is the same stack with a layer of HfO₂, less this stack's.", "check_against_measurements": "This method missed its check: for six elements, differences between mean shifts were 0.32 V off, where 0.25 was allowed and predicting no change gives 0.44. That supports a large change's direction, and not its size. The other quantities are unchecked. No measured shift was compared for Rb.", "limits": "There is no silicon channel, gate metal or fixed charge, and the layer was put at the interface by hand. The potentials have no explicit long-range electrostatics. PET-MAD's energies favour large dipoles more than r²SCAN's do, so it probably exaggerates differences between layers. The slab's free faces can set its gap. The melt's height is fixed by an assumed volume for each oxide, which the added thickness mostly repeats.", "note": "This is one small glass. Its step scatters from glass to glass by 0.6 to 1.2 V, depending on the layer, so only the mean of many is a prediction. A state's shares are as the DFT code divides it among the atoms, and another division would give other shares.", "zero_of_the_shifts": "The blank only adds HfO₂ to HfO₂, which should shift nothing, yet its vacuum step lies 0.26 ± 0.05 V from that of the stack with no layer, for an unknown cause. So the zero of these shifts is unsure by about that much, and those from the blank were mostly more negative than the measured ones.", "threshold_shift_of_all_cells_V": {"mean": -1.719, "standard_error": 0.12, "cells": 122, "mean_from_the_stack_with_no_layer": -1.463}, "r2SCAN": {"vacuum_step_hafnia_less_silica_eV": 1.009, "slab_gap_eV": 2.878, "highest_filled_state_shares": {"O": 0.94, "Si": 0.0, "Hf": 0.04, "Rb": 0.01, "Mg": 0.0}, "lowest_empty_state_shares": {"O": 0.69, "Si": 0.23, "Hf": 0.0, "Rb": 0.07, "Mg": 0.0}, "threshold_shift_V": -3.395, "largest_force_left_eV_per_angstrom": 0.12, "dopants": {"Mg": {"effective_coordination_number": 3.91, "oxygen_bond_angstrom": 2.012, "share_of_its_oxygens_on_Si": 0.43, "share_of_its_oxygens_on_Hf": 0.57}, "Rb": {"effective_coordination_number": 4.87, "oxygen_bond_angstrom": 2.891, "share_of_its_oxygens_on_Si": 0.59, "share_of_its_oxygens_on_Hf": 0.41}}, "Si_O_Si_bridges": 46, "oxygens_on_one_Si": 4, "O_O_bonds": 0}, "structure_from_the_learned_potentials": {"cell_angstrom": [10.5, 10.5, 29.0], "elements": "O Si Si Si O O O Si O O O Si Si O Si O Si Si Si O Si O O Si O O O Si Si O O O O O Si O O Si O O Si O O O O Si O O Si O O O O Si O Si O O O Si Si O O Si O O O O O O O O Hf O O Hf O O O O Hf O O Hf Hf O Hf O O O Hf O Hf O O O O O Hf O Hf O O O Hf O O Hf O O Hf Hf O O Hf O O O O Hf Hf O O O O Hf O Hf O O Hf O O O Hf O O O Hf O Hf O O Hf Rb O Rb O Rb O Rb O O Mg Mg Rb Rb", "tags": "1110001111100100011011100101100111000101100000110010101100000111001000012121221112122112221111122121211122121111212222112211112222121122222211211111111111111", "positions_angstrom": [[4.228, 2.585, 12.297], [4.486, 3.901, 11.392], [6.359, 7.453, 9.085], [1.159, 3.825, 5.892], [6.919, 7.622, 5.907], [6.469, 1.469, 6.129], [10.221, 4.131, 9.829], [8.992, 3.547, 10.743], [9.869, 10.359, 12.634], [7.751, 0.609, 11.137], [4.373, 5.652, 14.598], [8.874, 3.632, 6.217], [10.361, 4.846, 8.392], [3.215, 8.371, 15.293], [3.841, 4.795, 5.695], [1.033, 4.197, 7.478], [7.846, 0.888, 6.806], [7.236, 1.311, 9.769], [4.746, 10.084, 9.764], [4.77, 3.497, 5.296], [6.94, 5.41, 11.481], [10.035, 0.892, 10.069], [2.294, 9.008, 12.787], [8.081, 8.376, 6.791], [1.217, 0.791, 8.128], [8.468, 4.889, 11.535], [1.856, 8.238, 7.309], [3.559, 8.987, 13.897], [0.545, 10.44, 9.308], [8.982, 2.022, 6.51], [10.392, 9.069, 8.761], [6.089, 4.048, 11.296], [5.49, 8.626, 9.791], [6.427, 6.113, 12.847], [2.26, 1.358, 7.026], [3.602, 4.779, 7.294], [3.718, 9.927, 8.519], [9.349, 0.84, 11.572], [2.317, 4.683, 5.103], [7.845, 2.838, 9.815], [3.329, 1.64, 13.382], [7.567, 8.204, 8.35], [1.594, 2.268, 5.877], [10.159, 4.002, 5.265], [4.715, 6.122, 5.374], [6.066, 3.047, 6.179], [4.025, 5.371, 12.01], [5.638, 0.942, 9.698], [0.318, 7.854, 7.785], [0.245, 6.421, 8.558], [1.558, 9.816, 10.401], [8.157, 9.908, 6.25], [2.104, 1.146, 12.376], [4.162, 3.597, 8.237], [9.436, 2.495, 11.892], [4.799, 6.288, 13.225], [7.372, 3.883, 5.655], [3.384, 2.216, 7.838], [7.768, 0.681, 8.392], [3.17, 9.232, 7.142], [5.41, 7.195, 6.384], [3.946, 3.892, 9.828], [6.782, 6.408, 10.22], [2.399, 10.21, 11.702], [5.585, 6.609, 7.898], [2.811, 0.039, 6.249], [3.929, 10.188, 11.131], [9.612, 7.793, 6.664], [8.996, 4.578, 7.54], [4.389, 8.449, 6.452], [5.712, 3.369, 7.751], [4.563, 7.904, 13.084], [4.241, 0.038, 23.468], [10.062, 7.318, 18.878], [5.713, 0.04, 22.083], [3.157, 10.402, 19.677], [2.948, 8.796, 23.841], [8.233, 7.038, 21.889], [4.619, 7.316, 18.078], [7.352, 8.798, 20.025], [8.237, 3.472, 19.79], [8.236, 3.539, 21.89], [2.923, 2.58, 14.572], [4.241, 3.539, 23.471], [6.825, 5.292, 22.375], [6.869, 8.914, 16.622], [0.561, 5.445, 18.168], [5.708, 7.04, 22.081], [0.142, 1.788, 23.891], [0.141, 8.79, 23.894], [5.886, 1.894, 17.893], [7.066, 6.747, 18.294], [5.632, 5.198, 18.52], [6.996, 1.786, 20.289], [1.786, 8.755, 20.167], [2.988, 0.04, 21.883], [5.389, 8.788, 23.896], [2.169, 10.131, 18.0], [9.493, 3.539, 23.472], [4.498, 4.996, 16.973], [1.574, 5.293, 22.369], [2.265, 1.754, 20.169], [2.034, 6.978, 17.889], [1.85, 3.911, 18.13], [1.578, 1.791, 22.368], [0.457, 7.042, 22.078], [4.846, 0.165, 18.477], [6.828, 1.789, 22.376], [4.655, 3.085, 18.93], [9.557, 1.99, 19.697], [5.916, 8.827, 18.44], [8.375, 6.802, 19.757], [5.713, 3.54, 22.084], [7.049, 5.212, 20.327], [1.577, 8.792, 22.367], [0.462, 0.041, 22.078], [0.139, 5.29, 23.894], [5.386, 5.29, 23.897], [9.768, 9.996, 18.541], [2.938, 3.678, 19.741], [9.491, 7.04, 23.471], [8.239, 0.033, 21.891], [4.267, 5.411, 19.949], [10.23, 8.706, 16.332], [7.093, 3.646, 18.125], [8.483, 0.345, 19.828], [2.986, 3.542, 21.887], [9.496, 0.037, 23.47], [8.199, 5.292, 23.845], [8.202, 1.792, 23.846], [0.796, 8.703, 18.003], [2.946, 5.295, 23.84], [5.47, 2.27, 16.076], [9.475, 4.986, 19.423], [6.826, 8.79, 22.374], [2.981, 7.049, 21.885], [0.46, 3.542, 22.079], [2.949, 1.792, 23.84], [4.238, 7.041, 23.469], [5.389, 1.789, 23.897], [3.195, 7.128, 19.721], [1.761, 5.423, 20.263], [8.199, 8.789, 23.847], [8.628, 9.903, 16.742], [10.464, 8.044, 13.824], [8.884, 0.863, 15.616], [2.742, 6.992, 10.181], [3.999, 0.132, 13.812], [10.482, 2.998, 14.498], [7.418, 0.465, 18.127], [0.652, 1.747, 17.413], [10.316, 5.148, 16.463], [4.402, 8.759, 20.075], [3.686, 6.758, 16.393], [4.236, 3.708, 15.575], [7.853, 6.062, 15.786], [6.759, 0.784, 14.007]]}, "structure_after_r2SCAN": {"cell_angstrom": [10.5, 10.5, 29.0], "elements": "O Si Si Si O O O Si O O O Si Si O Si O Si Si Si O Si O O Si O O O Si Si O O O O O Si O O Si O O Si O O O O Si O O Si O O O O Si O Si O O O Si Si O O Si O O O O O O O O Hf O O Hf O O O O Hf O O Hf Hf O Hf O O O Hf O Hf O O O O O Hf O Hf O O O Hf O O Hf O O Hf Hf O O Hf O O O O Hf Hf O O O O Hf O Hf O O Hf O O O Hf O O O Hf O Hf O O Hf Rb O Rb O Rb O Rb O O Mg Mg Rb Rb", "tags": "1110001111100100011011100101100111000101100000110010101100000111001000012121221112122112221111122121211122121111212222112211112222121122222211211111111111111", "positions_angstrom": [[4.237, 2.69, 12.267], [4.488, 3.981, 11.351], [6.352, 7.463, 9.094], [1.159, 3.825, 5.892], [6.919, 7.622, 5.907], [6.469, 1.469, 6.129], [10.212, 4.133, 9.829], [8.992, 3.534, 10.763], [9.98, 10.292, 12.554], [7.764, 0.595, 11.162], [4.216, 5.723, 14.478], [8.874, 3.632, 6.217], [10.361, 4.846, 8.392], [3.406, 8.583, 15.272], [3.841, 4.795, 5.695], [1.033, 4.197, 7.478], [7.846, 0.888, 6.806], [7.254, 1.292, 9.793], [4.734, 10.096, 9.779], [4.77, 3.497, 5.296], [6.949, 5.436, 11.483], [9.986, 0.906, 10.033], [2.34, 9.132, 12.826], [8.081, 8.376, 6.791], [1.217, 0.791, 8.128], [8.467, 4.876, 11.553], [1.856, 8.238, 7.309], [3.679, 9.129, 13.841], [0.529, 10.457, 9.319], [8.982, 2.022, 6.51], [10.392, 9.069, 8.761], [6.088, 4.099, 11.222], [5.474, 8.633, 9.795], [6.409, 6.127, 12.843], [2.26, 1.358, 7.026], [3.602, 4.779, 7.294], [3.718, 9.927, 8.519], [9.371, 0.818, 11.583], [2.317, 4.683, 5.103], [7.851, 2.825, 9.829], [3.404, 1.776, 13.416], [7.567, 8.204, 8.35], [1.594, 2.268, 5.877], [10.159, 4.002, 5.265], [4.715, 6.122, 5.374], [6.066, 3.047, 6.179], [4.045, 5.477, 11.896], [5.658, 0.929, 9.691], [0.318, 7.854, 7.785], [0.245, 6.421, 8.558], [1.536, 9.917, 10.448], [8.157, 9.908, 6.25], [2.136, 1.279, 12.446], [4.162, 3.597, 8.237], [9.462, 2.48, 11.899], [4.775, 6.358, 13.172], [7.372, 3.883, 5.655], [3.384, 2.216, 7.838], [7.768, 0.681, 8.392], [3.17, 9.232, 7.142], [5.41, 7.195, 6.384], [3.921, 3.902, 9.804], [6.84, 6.447, 10.222], [2.374, 10.343, 11.752], [5.585, 6.609, 7.898], [2.811, 0.039, 6.249], [3.886, 10.264, 11.111], [9.612, 7.793, 6.664], [8.996, 4.578, 7.54], [4.389, 8.449, 6.452], [5.712, 3.369, 7.751], [4.588, 7.982, 12.996], [4.559, 0.653, 23.492], [10.374, 7.927, 18.897], [6.032, 0.654, 22.108], [3.497, 11.006, 19.713], [3.267, 9.41, 23.865], [8.552, 7.652, 21.913], [4.917, 7.856, 18.124], [7.679, 9.403, 20.024], [8.567, 4.081, 19.828], [8.555, 4.153, 21.914], [3.099, 2.723, 14.629], [4.559, 4.154, 23.495], [7.144, 5.906, 22.399], [7.178, 9.549, 16.659], [0.869, 6.067, 18.164], [6.027, 7.654, 22.105], [0.46, 2.403, 23.916], [0.46, 9.405, 23.918], [6.214, 2.48, 17.969], [7.383, 7.358, 18.309], [5.954, 5.778, 18.556], [7.307, 2.408, 20.291], [2.114, 9.371, 20.183], [3.306, 0.654, 21.907], [5.707, 9.402, 23.92], [2.528, 10.75, 18.024], [9.811, 4.153, 23.496], [5.015, 5.579, 16.858], [1.893, 5.908, 22.393], [2.594, 2.366, 20.159], [2.338, 7.582, 17.932], [2.243, 4.579, 18.067], [1.897, 2.405, 22.392], [0.775, 7.657, 22.102], [5.217, 0.753, 18.56], [7.147, 2.404, 22.4], [4.964, 3.724, 18.93], [9.888, 2.61, 19.748], [6.221, 9.361, 18.478], [8.691, 7.414, 19.778], [6.031, 4.154, 22.108], [7.367, 5.823, 20.335], [1.896, 9.406, 22.391], [0.78, 0.655, 22.102], [0.458, 5.905, 23.918], [5.705, 5.905, 23.921], [10.107, 10.627, 18.586], [3.241, 4.289, 19.762], [9.809, 7.654, 23.495], [8.557, 0.648, 21.915], [4.567, 5.998, 19.966], [10.6, 9.394, 16.378], [7.423, 4.243, 18.141], [8.805, 0.968, 19.855], [3.304, 4.156, 21.911], [9.814, 0.651, 23.494], [8.518, 5.906, 23.869], [8.52, 2.406, 23.87], [1.119, 9.346, 18.071], [3.264, 5.91, 23.864], [5.707, 2.747, 16.151], [9.776, 5.592, 19.371], [7.145, 9.404, 22.398], [3.3, 7.663, 21.909], [0.779, 4.156, 22.103], [3.268, 2.407, 23.864], [4.556, 7.656, 23.493], [5.708, 2.404, 23.921], [3.497, 7.72, 19.778], [2.056, 6.022, 20.264], [8.518, 9.403, 23.871], [8.952, 10.528, 16.757], [10.823, 7.967, 14.282], [9.158, 1.444, 15.557], [2.562, 7.199, 10.432], [4.119, 0.266, 13.743], [10.687, 3.363, 14.437], [7.805, 1.141, 18.121], [1.004, 2.361, 17.448], [10.668, 5.837, 16.408], [4.728, 9.336, 20.1], [3.894, 7.193, 16.55], [4.369, 4.084, 15.681], [7.971, 6.27, 15.86], [6.818, 1.152, 14.224]]}, "run_times": ["melt and quench of 2 cells with the learned potential PET-MAD, 64 runs (157 atoms): 2,213 to 6,063 s each on 4 vCPUs (AMD EPYC, Intel Xeon).", "r²SCAN relaxation, 122 runs (157 atoms): 121 to 1,077 s each on 16 vCPUs (AMD EPYC, Intel Xeon).", "HSE06 single point, 4 runs (157 atoms): 434 to 821 s each on 16 vCPUs (AMD EPYC, Intel Xeon)."]}